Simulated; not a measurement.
{"formula": "La8Rh5Pd", "space_group": "I-4", "property": "orbital make-up of the electronic states", "method": {"name": "r²SCAN, with Löwdin's projections of the states", "program": "our DFT code", "known_error": "In our tests on 61 crystals, our DFT code and VASP agreed within 0.05 eV on a centre and 1 point on a share nine times in ten, but another choice of orbitals often changes a share by 10 to 60% of itself, and typically moves a centre by 0.1 eV, or by 0.3 for an early metal's d and 0.7 for a metal's p."}, "notes": ["Our DFT code projects the states on free atoms' orbitals, made orthogonal by Löwdin's method, and our own script averages over energy, so counts and shares are approximate.", "A shell's centre is the mean energy of the middle 80% of its filled states, over all its element's atoms, and its marks are the means around their 10% and 90% points. Its count includes its share of the bonds, so a formally empty shell has one too.", "Energies are from the Fermi level, and states are counted down to −12 eV, or −17 for La 5d. A shell may have gaps between its marks, so its centre is a mean and needn't be a level. Weight in a distant band can pull a mark far out, and the centre too.", "Densities of states are of both spins, and are converged to about 5%, except beside narrow peaks and in dips. Those at the Fermi level are averaged over about 0.1 eV, so beside a steep edge they take in its tail.", "The rest of the states lies in shells that aren't named, such as most elements' outer s, or in no orbital, as between the atoms. Most metals' empty p shells aren't projected on, so their neighbours' counts and shares take in part of that weight.", "The d shell of La is wide enough to take in part of the neighbours' states, so its weight in the filled states and at the Fermi level can be too high.", "The f shell of La is empty in the free atom, so its count is mixed in from other states, and its weight in the filled states and at the Fermi level depends much on the projection."], "values": {"filled_shells": {"La 5d": {"electrons_per_atom": 2.1, "centre_eV": -2.03, "lower_mark_eV": -3.4, "upper_mark_eV": -0.3}, "La 4f": {"electrons_per_atom": 0.2, "centre_eV": -1.95, "lower_mark_eV": -3.0, "upper_mark_eV": -0.3}, "Rh 4d": {"electrons_per_atom": 8.4, "centre_eV": -2.34, "lower_mark_eV": -3.0, "upper_mark_eV": -1.7}, "Pd 4d": {"electrons_per_atom": 9.2, "centre_eV": -3.44, "lower_mark_eV": -3.7, "upper_mark_eV": -2.6}}, "states_at_the_fermi_level_per_eV_per_atom": 0.62, "mean_states_per_eV_per_atom_in_ranges_from_the_fermi_level": {"−1.5 to 0 eV": 0.52, "−0.3 to 0 eV": 0.64, "0 to 0.3 eV": 0.29, "0 to 1.5 eV": 0.96}, "shares_at_the_fermi_level_percent": {"La 5d": 63, "Rh 4d": 10, "La 4f": 6, "Pd 4d": 1, "the rest": 20}, "states_at_the_fermi_level_per_eV_per_atom_of_its_element": {"La 5d": 0.68, "La 4f": 0.066, "Rh 4d": 0.18, "Pd 4d": 0.077}}, "structure": {"cell": {"a": 9.07, "c": 8.939}, "sites": [["La", "8g", 0.0523, 0.3011, 0.9268], ["La", "8g", 0.0571, 0.1903, 0.325], ["Rh", "2a", 0, 0, 0], ["Rh", "8g", 0.1291, 0.2471, 0.6239], ["Pd", "2c", 0, 0.5, 0.25]], "relaxed_in": "r²SCAN", "starting_structure": "a calculated one from the Alexandria database"}, "ground_state": {"method": "r²SCAN", "program": "our DFT code", "energy_above_hull_meV_per_atom": 0, "magnetic_order": "none"}, "notes_on_the_results": {"notes": ["Within 1.5 eV of the Fermi level the density of states, per eV and atom and averaged over about 0.1 eV, is highest (1.55) at the upper end of that range. Within 1.5 eV of the Fermi level it is lowest (0.077) at −1.00 eV."]}, "run_times": {"this_property": ["Our DFT code, r²SCAN single point with density of states (14 atoms, 6×6×6 k-mesh, 11×11×11 k-mesh for the density of states): 2.1 min on 16 vCPUs (AMD EPYC)."]}}